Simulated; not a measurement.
{"material": "an amorphous solid of 33.9% Na₂O, 66.1% SiO₂ by moles", "nominal_atomic_percent": {"Na": 22.6, "O": 55.37, "Si": 22.03}, "how_its_cells_were_made": "The learned potential PET-MAD-S 1.6 cooled 6 melts of about 98 atoms (starting temperature 3600 to 4000 K) at 79 to 87 K/ps, with its pressure corrected to DFT's, to 45% of their starting temperature, and then to 300 K in a few ps. VASP, in r²SCAN+rVV10 without spin, then relaxed each glass's atoms and volume at 0 K. Springs kept the hot anions from pairing. So fast a quench leaves more disorder than a real glass has, and the composition may really crystallise or unmix.", "cell": "Number 4 of 6. One cell's values scatter about the glass's.", "atoms_in_the_cell": {"Na": 22, "O": 53, "Si": 21}, "structure": {"method": "A learned potential's quench, last relaxed in r²SCAN+rVV10 by our DFT code.", "cubic_cell_side_angstrom": 11.051, "positions_angstrom": {"Na": [[1.19, 0.19, 2.47], [3.25, 8.91, 5.55], [7.31, 3.33, 7.23], [7.49, 9.77, 10.48], [4.91, 8.38, 2.42], [0.58, 7.77, 10.25], [1.27, 3.51, 10.49], [9.95, 2.56, 5.29], [8.18, 6.05, 10.92], [10.06, 9.39, 4.83], [4.06, 9.1, 8.47], [5.71, 3.95, 9.99], [8.13, 8.22, 7.97], [0.96, 7.14, 5.24], [10.26, 3.65, 1.56], [0.77, 2.76, 7.39], [5.43, 6.43, 7.78], [9.82, 7.45, 2.65], [8.45, 0.85, 2.7], [3.62, 1.98, 0.57], [9.1, 0.43, 7.16], [7.14, 1.67, 10.49]], "O": [[7.2, 0.26, 8.58], [5.74, 1.96, 3.73], [9.73, 7.16, 4.93], [5.96, 1.38, 6.41], [6.63, 7.86, 0.71], [2.83, 8.46, 3.41], [3.88, 3.68, 5.39], [10.13, 2.35, 10.44], [7.32, 6.31, 6.0], [7.42, 3.62, 2.65], [9.52, 5.43, 7.01], [2.4, 6.25, 9.71], [0.22, 10.54, 8.18], [8.57, 0.34, 0.42], [6.0, 8.24, 4.79], [5.21, 4.18, 7.7], [6.38, 10.68, 4.43], [9.6, 6.99, 9.26], [3.27, 7.34, 7.38], [0.95, 6.74, 2.52], [1.84, 8.54, 0.93], [8.13, 9.47, 6.09], [4.96, 6.18, 10.4], [8.83, 4.7, 4.55], [3.14, 6.03, 1.21], [3.04, 10.93, 0.95], [0.71, 6.52, 7.79], [0.21, 9.2, 2.9], [2.59, 5.24, 3.72], [7.02, 6.2, 3.39], [10.49, 1.46, 1.85], [2.56, 4.79, 7.42], [4.27, 8.73, 10.92], [4.59, 0.51, 8.58], [0.94, 9.25, 5.93], [2.14, 9.67, 9.77], [8.13, 1.55, 4.91], [5.61, 9.9, 6.81], [1.27, 4.2, 1.58], [4.83, 4.18, 2.9], [7.99, 3.77, 9.63], [6.16, 8.14, 9.14], [10.61, 4.5, 9.16], [3.14, 2.4, 7.39], [4.87, 5.97, 4.88], [5.73, 2.45, 1.03], [2.59, 10.89, 7.07], [1.99, 1.16, 9.27], [9.54, 2.56, 7.77], [0.09, 11.01, 10.79], [0.31, 0.89, 5.98], [3.49, 3.97, 10.48], [9.08, 5.49, 1.91]], "Si": [[8.94, 5.99, 5.59], [2.89, 9.55, 0.23], [5.58, 7.73, 10.58], [4.04, 4.74, 4.19], [10.33, 5.91, 8.35], [0.96, 10.64, 6.64], [9.44, 3.25, 9.21], [1.94, 5.47, 2.21], [6.31, 6.65, 4.76], [6.65, 9.54, 5.56], [1.05, 10.86, 9.53], [3.84, 3.82, 7.01], [2.32, 6.28, 8.05], [10.02, 1.0, 0.4], [3.12, 0.98, 8.07], [5.9, 3.01, 2.49], [8.12, 5.01, 3.05], [1.5, 8.33, 2.55], [3.48, 5.53, 10.75], [5.94, 0.26, 7.64], [6.59, 1.21, 4.88]]}}, "density": {"method": "The volume that VASP's r²SCAN+rVV10 gave after the learned potential's quench.", "known_error": "It was 4% from the measured density (root mean square) in 45 oxide glasses and dense films.", "g_per_cm3": 2.39}, "thermal_conductivity": {"method": "Calculated by the harmonic theory of Allen and Feldman, in r²SCAN+rVV10 without spin, by our plane-wave PAW DFT code. That relaxed the cell's atoms again at its volume, to 0.003 eV/Å, and found its force constants by perturbation theory, at 500 eV and Γ. They were interpolated to 4×4×4 wavevectors, with the long-ranged forces of the Born charges. A mode's diffusivity sums its couplings to the others by the heat flux, and we gave that sum's delta function a Gaussian's standard deviation of 1.2 meV, which is four spacings of the lower half of the modes. The modes have Bose–Einstein statistics, and the structure is frozen at every temperature. Anharmonicity, the long free paths of sound waves, any electrons' heat and a film's interfaces are left out.", "known_error": "It usually reads low, and it failed its check on films. For about 55 bulk oxide glasses at room temperature, it gave a median 0.8 of the measured value, and 0.65 to 1.1 for eight in ten. About a quarter of those were measured as diffusivities, which we multiplied by our own heat capacities. For 19 oxide and nitride films the median was 0.8 too, but that range was 0.5 to 1.6, and it predicted the changes between one laboratory's films no better than assuming none. In–Zn and In–Ga–Zn oxides read 0.45 to 0.75, and no oxide of Hf or Zr could be checked. Other temperatures are nearly unchecked, and the cold values can be much lower still, as Si₃N₄'s was at 100 K.", "cautions": ["Some of these results are doubtful; see the notes after them."], "at_300_k_w_per_m_k": 0.714, "along_x_y_and_z_at_300_k_w_per_m_k": [0.702, 0.745, 0.697], "by_temperature_w_per_m_k": {"100 K": 0.425, "150 K": 0.548, "200 K": 0.624, "250 K": 0.676, "300 K": 0.714, "400 K": 0.766, "500 K": 0.798, "600 K": 0.82}, "notes_on_the_results": {"cautions": ["In this cell, some interpolated modes away from Γ are imaginary, and are left out."]}}, "dielectric_response": {"method": "Perturbation theory in r²SCAN+rVV10 by our DFT code, on a shifted 2×2×2 mesh, with the ions' part from the harmonic modes at Γ. One soft mode can dominate that part in a cell.", "known_error": "These weren't themselves checked against measurements. In 356 oxide cells both constants were a median 2% above those of a method in VASP, whose static constant erred by about 25% against measured oxides. That one was 1.6 to 1.8 times too high for five of nine films with much La or Zr, and only 0.4 to 0.6 of the four highest measured constants, those of Nb₂O₅, SrTa₂O₆, LaLuO₃ and a bismuth borate.", "electronic_dielectric_constant": 2.23, "static_dielectric_constant": 7.48, "mean_born_charges_e": {"Na": 1.05, "O": -1.59, "Si": 2.9}}, "run_times": ["r²SCAN+rVV10 relaxation, perturbation theory with a field and Allen–Feldman sums in our DFT code (96 atoms): 401 s on 16 vCPUs (AMD EPYC)."]}